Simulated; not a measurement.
{"formula": "LaNiCuGa5", "space_group": "Imm2", "property": "electric field gradients and quadrupole couplings", "method": {"name": "r²SCAN", "program": "our DFT code", "known_error": "In our tests on 74 crystals, 83 quadrupole couplings of various elements lay typically 10% from the measured ones, and within 25% four times in five, though small ones can be far off."}, "notes": ["The gradients are for atoms at rest. Vzz is the tensor's principal value of largest size. A coupling is the size of eQVzz/h, for the isotope's tabulated quadrupole moment Q (Stone, IAEA, INDC(NDS)-0833, 2021). A site's number counts its element's sites in the structure's order.", "The gradient at Ni is less sure than the known error says. In our repeats of gradients over 0.3 × 10²¹ V/m² that passed our other checks, our DFT code's and VASP's sizes differed by over a quarter at 17 of 48 sites of Ni and 12 of 44 of Ir, against 4% of all others."], "caution": "Some of these results are doubtful; see the notes after them.", "structure": {"cell": {"a": 4.042, "b": 6.961, "c": 9.719}, "sites": [["La", "2a", 0, 0, 0], ["Ni", "2b", 0, 0.5, 0.2345], ["Cu", "2b", 0, 0.5, 0.7582], ["Ga", "2b", 0, 0.5, -0.0008], ["Ga", "4d", 0, 0.1862, 0.6543], ["Ga", "4d", 0, 0.1954, 0.3475]], "relaxed_in": "r²SCAN", "starting_structure": "a calculated one from the Open Quantum Materials Database"}, "values": {"sites": {"La": {"Vzz_1e21_V_per_m2": 7.66, "asymmetry": 0.38, "isotope": "139La", "quadrupole_coupling_size_MHz": 38.1, "highest_NQR_line_MHz": 8.05}, "Ni": {"Vzz_1e21_V_per_m2": -0.69, "asymmetry": 0.35, "isotope": "61Ni", "quadrupole_coupling_size_MHz": 2.69, "highest_NQR_line_MHz": 1.37}, "Cu": {"Vzz_1e21_V_per_m2": 1.11, "asymmetry": 0.38, "Vzz_axis": "along a", "isotope": "63Cu", "quadrupole_coupling_size_MHz": 5.93, "highest_NQR_line_MHz": 3.04}, "Ga1": {"Vzz_1e21_V_per_m2": -10.2, "asymmetry": 0.34, "isotope": "69Ga", "quadrupole_coupling_size_MHz": 42.1, "highest_NQR_line_MHz": 21.4}, "Ga2": {"Vzz_1e21_V_per_m2": 6.53, "asymmetry": 0.96, "isotope": "69Ga", "quadrupole_coupling_size_MHz": 27.0, "highest_NQR_line_MHz": 15.4}, "Ga3": {"Vzz_1e21_V_per_m2": -5.75, "asymmetry": 0.2, "isotope": "69Ga", "quadrupole_coupling_size_MHz": 23.8, "highest_NQR_line_MHz": 12.0}}}, "ground_state": {"method": "r²SCAN", "program": "our DFT code", "energy_above_hull_meV_per_atom": 52, "magnetic_order": "none"}, "notes_on_the_results": {"notes": ["By Löwdin's projections, Cu's d orbitals hold 9.67 electrons, and dxy + dx²−y² − (dxz + dyz)/2 − dz² is −0.01, with z along the axis of Vzz. These counts move charge from anions to cations, so they compare only between sites with like neighbours, and to about 0.03 electron. A positive imbalance makes Vzz more positive, but uneven p orbitals, which aren't counted, often outweigh it.", "At La, Ni, Ga1, Ga2 and Ga3, a coarser mesh of k-points may change the gradient by up to a quarter, or by 0.04 × 10²¹ V/m² where it is small.", "Where the asymmetry is near 1, Vzz's sign and axis say little."]}, "run_times": {"this_property": ["Our DFT code, r²SCAN single point with electric field gradients, 2 runs (8 atoms): 26 s (1,536 k-points) and 29 s (2,880 k-points) on 16 vCPUs (AMD EPYC).", "Our DFT code, r²SCAN single point (8 atoms, 720 k-points): 51 s on 4 vCPUs (AMD EPYC).", "Together these used 18 vCPU-minutes."]}}